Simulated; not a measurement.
{"step": "Si2* → 2 Si*", "face": "NbSi₂(10-12)", "about": "Part of a survey of atoms and small clusters of C, B, Si and P, some with N or O, which a precursor or co-reactant might leave in the thermal atomic layer deposition of NbSi2 on itself. The slab was cut from the crystal at rev-vdW-DF2's lattice (a = 4.810, c = 6.607 Å), and is 7.6 Å thick, with its lowest 52% of atoms held and Si outermost. In rev-vdW-DF2 it had the lowest surface energy, by only 1 to 3%, of 24 endings of 6 low-index faces that aren't polar, each in its smallest cell, at chemical potentials midway between those of the film's equilibria with its two neighbouring solids. In rev-vdW-DF2's tests of this slab with Cl, CO and an adatom, a finer k-mesh than the energies' moved an energy of adsorption by up to 0.006 eV (0.5%), a wider cell (where the site was the same) by 0.01 eV (1.0%), and more held layers by 0.03 eV (2.5%), where the percentages are of those energies' mean size.", "method": "Plane-wave PAW DFT in our DFT code. rev-vdW-DF2 made the structures and vibrations, from starts that learned potentials proposed, and r²SCAN+rVV10, optB88-vdW and RPBE are single points on those structures. optB88-vdW is close kin to rev-vdW-DF2, so their agreement shows little, and RPBE has no dispersion, so it binds large fragments too weakly. A star marks what is adsorbed. Each fragment is alone in its cell on a clean face, where a film that grows is crowded and rough. Energies are electronic, with no zero-point energy unless they say so. The slab is Nb27Si60, with its lowest 45 atoms held, in a cell of 1.53 nm² by 22.5 Å, with a dipole correction. Its k-mesh is 2×2 shifted for structures and 3×3 shifted for energies, which are extrapolated from a Gaussian smearing of 0.2 eV. Each energy had a search for lower electronic states. rev-vdW-DF2's also tested for a magnet, and the other methods have spin only where it found one. Wavenumbers are with the slab held still, so by the reduced mass the stretch of a bond to one of its atoms is too low, by up to about half where that atom is much the lighter. Reactants and products are each at their lowest found, and apart, from runs that aren't among those timed here. Atoms count as bonded within 1.22 times the sum of their covalent radii plus 0.1 Å, and hollows of different stacking aren't told apart.", "search": "The learned potential PET-MAD began 18 scans and 40 guesses with the bonds half made, and refined the lowest, which it also tried at 24 other places. Another learned potential climbed from 32 copies of the lowest tops. DFT tried 3 of the lowest paths, and a lower one may exist. Moves between sites and conformers are taken to be faster than the step. One calculator jumped between all these structures, which is the likely cause of any warning on its trajectory's energy.", "known_errors": ["Against 15 barriers of small molecules on Ru, Rh, Ir and NiAl, derived from measurements (three are those of functionals that match molecular beams, one of them RPBE), the mean absolute error was 0.41 eV (46% of the mean size) in rev-vdW-DF2, 0.50 (55%) in r²SCAN+rVV10, 0.35 (39%) in optB88-vdW and 0.16 (18%) in RPBE. On average rev-vdW-DF2 put the 7 from the gas 0.56 eV (77%) too low, the 5 splittings on the surface 0.29 eV (31%) too low and the 3 recombinations 0.28 eV (22%) too high. In rev-vdW-DF2, 29 differences between them of over 0.2 eV (0.87 on average) were 58% off, and 86% had the right sign. So rev-vdW-DF2 missed our pass mark (0.2 eV and 25%, with differences under 50% off and 85% right in sign). RPBE met it. Trends between faces are barely tested. No measured case had a halogen, a precursor or a large ligand, or was on Mo or a silicide.", "No measured case had B, Si, P, a bare cluster or a C–C scission, and the error in an energy of formation grows with each atom.", "A random 162 steps were searched again on PET-MAD alone, about three times as hard and from another seed. In rev-vdW-DF2 its top was over 0.1 eV lower (about 14% of a typical barrier) in 24, and that much higher in 11. Only 10 of the lower ones were converged saddles that lead to the products, and those were at most 0.5 eV lower.", "As a test of the program alone, VASP made r²SCAN+rVV10 single points on the same structures for 1099 steps of smaller fragments without spin. Its barriers differed from our DFT code's by a mean 0.004 eV (0.6% of their mean size), and by at most 0.03."], "outcome": "The top is a saddle that was converged on DFT's forces, with a negative curvature along its mode. DFT relaxations from its two sides gave the structures before and after it. Those could stop at 0.05 eV/Å, so either may be a shelf and no true minimum.", "top_above_the_reactants_eV": {"rev-vdW-DF2": 0.55, "r²SCAN+rVV10": 0.65, "optB88-vdW": 0.59, "RPBE": 0.52, "range": "0.13 eV, 23% of their mean size (0.10 eV without RPBE)"}, "reaction_energy_eV": {"rev-vdW-DF2": 0.41, "r²SCAN+rVV10": 0.52, "optB88-vdW": 0.33, "RPBE": 0.27, "range": "0.25 eV, 65% of their mean size (0.19 eV without RPBE)", "signs": "agree"}, "rates": {"about": "By transition-state theory, at kT/h over the highest in free energy of the top and the two sides, with no tunnelling, diffusion or count of equivalent paths. Where two fragments meet, a constant is per site, and is to be multiplied by both coverages. The adsorbate's atoms vibrate harmonically on a rigid slab, with imaginary modes and those under 50 cm⁻¹ raised to that, which understates the entropy of what is loosely bound.", "°C": [200, 300, 400], "forward": {"rev-vdW-DF2_zero_point_change_to_the_top_eV": -0.02, "rev-vdW-DF2_prefactor_over_the_top_at_300_°C_per_s": "5.0e+12", "log10_rate_constant_per_s": {"rev-vdW-DF2": [7.0, 8.0, 8.7], "r²SCAN+rVV10": [5.9, 7.1, 8.0], "optB88-vdW": [6.6, 7.7, 8.5], "RPBE": [7.4, 8.3, 9.0], "range": [1.5, 1.2, 1.0], "range_without_RPBE": [1.1, 0.9, 0.7]}}, "backward": {"rev-vdW-DF2_zero_point_change_to_the_top_eV": -0.01, "rev-vdW-DF2_prefactor_over_the_top_at_300_°C_per_s": "4.4e+12", "log10_rate_constant_per_s": {"rev-vdW-DF2": [11.2, 11.5, 11.7], "r²SCAN+rVV10": [11.3, 11.6, 11.7], "optB88-vdW": [10.0, 10.5, 10.8], "RPBE": [10.1, 10.6, 10.9], "range": [1.3, 1.1, 0.9], "range_without_RPBE": [1.3, 1.1, 0.9]}}}, "in_rev-vdW-DF2": {"apart": {"Si2*": "Si to 1 Nb and 2 Si; Si to 2 Nb and 1 Si", "Si*": "Si to 1 Nb and 3 Si"}, "along_the_path": {"before": {"eV_against_the_top_on_the_structures_mesh": -0.41, "parting_Si1–Si2_Å": 2.51, "bonded": "Si to 2 Nb and 3 Si; Si to 1 Nb and 3 Si"}, "top": {"eV_against_the_top_on_the_structures_mesh": 0.0, "parting_Si1–Si2_Å": 3.53, "bonded": "Si to 3 Nb and 3 Si; Si to 1 Nb and 3 Si"}, "after": {"eV_against_the_top_on_the_structures_mesh": -0.16, "parting_Si1–Si2_Å": 4.09, "bonded": "Si to 3 Nb and 3 Si; Si to 1 Nb and 3 Si"}}, "at_the_top": {"bonds_to_the_slab_Å": {"Si1–Si(s)": [2.3, 2.37, 2.55], "Si1–Nb(s)": [2.6, 2.77, 3.23], "Si2–Si(s)": [2.34, 2.45, 2.52], "Si2–Nb(s)": [2.84]}, "bader_charge_e": -0.33, "bader_charges_e": {"Si1": -0.34, "Si2": 0.01}, "work_function_eV": {"clean": 4.98, "with_it": 4.98}, "d_band_centre_of_the_bonded_atoms_when_clean_eV": 0.6, "largest_move_of_a_slab_atom_Å": 0.56, "wavenumbers_cm-1": "168 198 234 235 291 361", "structure_Å": "Si1 0.00 0.00 0.04; Si2 -3.02 -1.58 0.99; Si(s) 0.38 0.17 -2.47; Nb(s) -2.06 -0.86 -1.59; Nb(s) 1.09 2.61 -1.52; Nb(s) 0.95 -2.08 -1.20; Si(s) -1.44 1.76 -0.60; Si(s) 2.28 0.23 -0.16; Si(s) -4.64 -2.08 -0.61; Si(s) -1.50 -3.13 -0.29; Si(s) -3.57 0.65 0.12"}}, "doubts": ["Some of these results are doubtful; see the notes after them."], "notes_on_the_results": {"doubts": ["On a rigid slab the saddle has no imaginary mode, so its lowest one is left out of the rates."]}, "run_times": ["a search for a fragment's poses with the learned potential PET-MAD (89 atoms): 135 s on 16 vCPUs (AMD EPYC).", "a search for a step's saddles with the learned potential PET-MAD (89 atoms): 861 s on 16 vCPUs (AMD EPYC).", "rev-vdW-DF2 search for a saddle and its ends in our DFT code, with the learned potential PET-MAD choosing the steps, 2 runs (89 atoms): 284 to 1,507 s each on 16 vCPUs (AMD EPYC, Intel Xeon).", "rev-vdW-DF2 relaxation of a slab in our DFT code (87 atoms): 33 s on 16 vCPUs (AMD EPYC).", "rev-vdW-DF2 single point on a slab in our DFT code, with a search for lower electronic states, 3 runs (87 to 89 atoms): 16 to 598 s each on 16 vCPUs (AMD EPYC, Intel Xeon).", "r²SCAN+rVV10 single point on a slab in our DFT code, with a search for lower electronic states, 2 runs (87 to 89 atoms): 126 to 346 s each on 16 vCPUs (AMD EPYC, Intel Xeon).", "optB88-vdW single point on a slab in our DFT code, with a search for lower electronic states, 2 runs (87 to 89 atoms): 36 to 124 s each on 16 vCPUs (AMD EPYC, Intel Xeon).", "RPBE single point on a slab in our DFT code, with a search for lower electronic states, 2 runs (87 to 89 atoms): 31 to 49 s each on 16 vCPUs (AMD EPYC, Intel Xeon).", "searches for saddles and their ends with a learned potential, and not DFT (89 atoms): 21 s on one shared H100.", "rev-vdW-DF2 force constants of an adsorbate by finite differences in our DFT code (89 atoms): 185 s on 16 vCPUs (Intel Xeon)."]}